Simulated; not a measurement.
{"formula": "La2Ir4GaP3", "space_group": "P-4m2", "property": "plasma frequency and Fermi velocity", "method": {"name": "r²SCAN", "program": "The DFT code and BoltzTraP2 26.3.1", "known_error": "In our tests on 28 metals, its plasma frequencies missed the measured ones by 13% in the median and were mostly too high, most of all in the magnets Fe and FeSn, at 1.7 and 2.6 times the measured."}, "notes": ["BoltzTraP2 interpolated the bands from 720 irreducible k-points. The sums over the Fermi surface are at 300 K, without spin–orbit coupling. The plasma frequency is Drude's, unscreened. All electrons are taken to have one mean free path λ, which isn't calculated. Correlations that make electrons heavier are left out."], "values": {"plasma_frequency_eV": 3.39, "rms_fermi_velocity_1e5_m_per_s": 3.72, "resistivity_times_mean_free_path_1e-16_ohm_m2": 17.1, "lowest_plasma_frequency_eV": 2.16, "highest_plasma_frequency_eV": 3.86, "resistivity_times_mean_free_path_along_best_axis_1e-16_ohm_m2": 13.4, "resistivity_times_mean_free_path_along_worst_axis_1e-16_ohm_m2": 37.3}, "structure": {"cell": {"a": 4.161, "c": 9.987}, "sites": [["La", "2g", 0, 0.5, 0.2541], ["Ir", "1a", 0, 0, 0], ["Ir", "1b", 0.5, 0.5, 0], ["Ir", "2g", 0, 0.5, 0.631], ["Ga", "1c", 0.5, 0.5, 0.5], ["P", "1d", 0, 0, 0.5], ["P", "2g", 0, 0.5, 0.8657]], "relaxed_in": "r²SCAN", "starting_structure": "a calculated one from the Alexandria database"}, "ground_state": {"method": "r²SCAN", "program": "dft", "energy_above_hull_meV_per_atom": 58, "magnetic_order": "none"}, "notes_on_the_results": {"notes": ["The plasma frequency is 3.86 eV in the ab plane and 2.16 along c, with a root mean square of 3.39. On their own k-mesh, these sums have 0.55 states per eV and atom at the Fermi level.", "The resistivity times λ is 13.4 × 10⁻¹⁶ Ω m² in the ab plane and 37.3 along c, with a harmonic mean of 17.1."]}, "run_times": {"this_property": ["r²SCAN single point with band energies (10 atoms, 256 k-points, bands at 56 k-points): 24 s on 4 vCPUs (AMD EPYC).", "r²SCAN single point with band energies, 6 runs (10 atoms, 256 k-points): from 12 s (bands at 126 k-points) to 32 s (bands at 720 k-points) on 16 vCPUs (AMD EPYC), summing to 2.3 min.", "BoltzTraP2, band interpolation and Boltzmann transport, 4 runs (10 atoms, 8 bands): from 3 s (56 irreducible k-points) to 8 s (720 irreducible k-points) on 4 vCPUs (AMD EPYC), summing to 19 s.", "Together these used 39 vCPU-minutes."]}}